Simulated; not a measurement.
{"formula": "Sr2Pt2Zn", "space_group": "C2/c", "property": "Bader charges", "method": {"name": "r²SCAN, with Bader's analysis of the density", "program": "our DFT code", "known_error": "In our tests on over 100 crystals, our DFT code's and VASP's mean charges of an element differed by 0.01 e in the median, and by about 0.3 e at most, in perchlorates, where our DFT code's match a calculation with all the electrons."}, "notes": ["A Bader charge is not an oxidation state: in a salt it's usually smaller, and in an alloy it also counts how the atoms share the space.", "Our own script averages the atoms' charges, and gives any maximum of the density on a bond between two like atoms of a non-metal or metalloid to those atoms.", "Electrons between the atoms, as in an electride, count as an atom's unless the density has a maximum there.", "The values leave out spin–orbit coupling."], "structure": {"cell": {"a": 10.03, "b": 5.901, "c": 8.15, "beta": 102.57}, "sites": [["Sr", "8f", 0.1501, 0.1358, 0.1483], ["Pt", "8f", 0.1312, 0.3647, 0.5073], ["Zn", "4e", 0, 0.6025, 0.25]], "relaxed_in": "r²SCAN", "starting_structure": "a calculated one, made by putting other elements into a structure from the Materials Project or the Crystallography Open Database and relaxing it with the learned potential PET-OMat"}, "values": {"mean_charges_e": {"Sr": 1.33, "Pt": -1.34, "Zn": 0.02}, "mean_basin_volumes_Å3": {"Sr": 19.4, "Pt": 29.5, "Zn": 19.9}}, "ground_state": {"method": "r²SCAN", "program": "our DFT code", "energy_above_hull_meV_per_atom": 0, "magnetic_order": "none"}, "run_times": {"this_property": ["Our DFT code, r²SCAN single point with Bader charges (10 atoms, 405 k-points): 16 s on 16 vCPUs (AMD EPYC)."]}}